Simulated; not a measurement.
{"formula": "Ba3InGe", "space_group": "C2/m", "property": "orbital make-up of the electronic states", "method": {"name": "r²SCAN, with Löwdin's projections of the states", "program": "our DFT code", "known_error": "In our tests on 61 crystals, our DFT code and VASP agreed within 0.05 eV on a centre and 1 point on a share nine times in ten, but another choice of orbitals often changes a share by 10 to 60% of itself, and typically moves a centre by 0.1 eV, or by 0.3 for an early metal's d and 0.7 for a metal's p."}, "notes": ["Our DFT code projects the states on free atoms' orbitals, made orthogonal by Löwdin's method, and our own script averages over energy, so counts and shares are approximate.", "A shell's centre is the mean energy of the middle 80% of its filled states, over all its element's atoms, and its marks are the means around their 10% and 90% points. Its count includes its share of the bonds, so a formally empty shell has one too.", "Energies are from the valence-band top, and states are counted down to −17 eV. A shell may have gaps between its marks, so its centre is a mean and needn't be a level. Weight in a distant band can pull a mark far out, and the centre too.", "The shares of the highest filled and the lowest empty state are means over any states that are degenerate with them. Those within 0.3 eV can differ, since a flatter band nearby can outweigh that state.", "The rest of the states lies in shells that aren't named, such as most elements' outer s, or in no orbital, as between the atoms. Most metals' empty p shells aren't projected on, so their neighbours' counts and shares take in part of that weight.", "The empty d shell of Ba is projected on for the shares, and not for the counts.", "The d shell of Ba is wide enough to take in part of the neighbours' states, so its weight in the filled states can be too high.", "These states are calculated without spin–orbit coupling, which would split Ba 5p and In 5p."], "caution": "The crystal's structure or ground state is in some doubt; see the notes after the results.", "values": {"filled_shells": {"Ba 5p": {"electrons_per_atom": 6.0, "centre_eV": -14.21, "lower_mark_eV": -14.6, "upper_mark_eV": -13.9}, "In 5s": {"electrons_per_atom": 1.6, "centre_eV": -4.82, "lower_mark_eV": -5.6, "upper_mark_eV": -3.7}, "In 5p": {"electrons_per_atom": 3.0, "centre_eV": -0.8, "lower_mark_eV": -4.4, "upper_mark_eV": -0.2}, "Ge 4s": {"electrons_per_atom": 1.7, "centre_eV": -7.51, "lower_mark_eV": -8.9, "upper_mark_eV": -5.7}, "Ge 4p": {"electrons_per_atom": 3.9, "centre_eV": -1.36, "lower_mark_eV": -4.2, "upper_mark_eV": -0.3}}, "shares_within_0.3_eV_of_the_valence_band_top_percent": {"Ba 5d": 41, "In 5p": 32, "Ge 4p": 19, "the rest": 7}, "shares_within_0.3_eV_of_the_conduction_band_bottom_percent": {"Ba 5d": 58, "In 5p": 19, "Ge 4p": 5, "In 5s": 2, "Ge 4s": 1, "the rest": 15}, "shares_of_the_highest_filled_state_percent": {"In 5p": 49, "Ba 5d": 38, "Ge 4p": 6, "In 5s": 1, "the rest": 6}, "shares_of_the_lowest_empty_state_percent": {"Ba 5d": 56, "In 5p": 26, "Ge 4p": 6, "Ge 4s": 2, "In 5s": 1, "the rest": 9}}, "structure": {"cell": {"a": 16.347, "b": 5.652, "c": 8.767, "beta": 97.32}, "sites": [["Ba", "4i", 0.0354, 0, 0.3011], ["Ba", "4i", 0.2486, 0, 0.6646], ["Ba", "4i", 0.3989, 0, 0.1393], ["In", "4i", 0.1918, 0, 0.0523], ["Ge", "4i", 0.4229, 0, 0.5153]], "relaxed_in": "r²SCAN", "starting_structure": "a calculated one from the Alexandria database"}, "ground_state": {"method": "r²SCAN", "program": "our DFT code", "energy_above_hull_meV_per_atom": 104, "magnetic_order": "none"}, "notes_on_the_results": {"notes": ["The highest energy at which Ba 5p holds most of the states is −13.77 eV, and the next band begins 4.90 eV above that.", "The remaining notes are on the crystal's structure and ground state.", "The crystal's relaxation moved far from the starting structure.", "In r²SCAN, a gap as narrow as this crystal's is often half the real one, or less."]}, "run_times": {"this_property": ["Our DFT code, r²SCAN single point with density of states, 2 runs (10 atoms, 196 k-points, 847-point k-mesh for the density of states): 93 s to 2.0 min each on 16 vCPUs (Intel Xeon).", "Of these, the runs added for the analysis of the shells (methods run: r²SCAN) used 32 vCPU-minutes.", "Of these, the runs added for the analysis of the band edges (methods run: r²SCAN) used 25 vCPU-minutes.", "A calculation may also rest on runs that weren't added for it."]}}